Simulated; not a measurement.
{"formula": "NaLi2CuBr4", "space_group": "I-42m", "property": "refractive index and optical absorption", "method": {"name": "r²SCAN+rVV10 by independent particles, moved to HSE06's gap, without excitons, local fields, phonons or spin–orbit coupling", "program": "dft", "known_error": "In our tests on 54 crystals with direct gaps over 1.2 eV, it missed the refractive index measured below the gap by 3% on average, while Abbe numbers were about a quarter too high, and absorption near the edge was often only half the measured."}, "notes": ["The onsets rest on HSE06's gap, which is too narrow in such halides, and leave out excitons, which lower a real edge and so take back part of that error. In our tests on five, that gap lay from 1.5 eV under the measured edge of absorption to 0.3 above it.", "The remaining notes are on the crystal's structure and ground state.", "r²SCAN binds monovalent Cu in halides too weakly against divalent Cu and the metal, by 0.3 to 0.5 eV for each Cu atom in our tests against measurement. So it makes the real CuCl, CuBr and CuI unstable, and halides with less Cu too stable.", "r²SCAN+rVV10 puts Cu's and Ag's filled d levels too high, so such a compound's gap is typically 1 to 2 eV too narrow, and can close."], "structure": {"cell": {"a": 6.039, "c": 11.353}, "sites": [["Na", "2a", 0, 0, 0], ["Li", "4d", 0, 0.5, 0.25], ["Cu", "2b", 0, 0, 0.5], ["Br", "8i", 0.2263, 0.2263, 0.3675]], "relaxed_in": "r²SCAN+rVV10", "starting_structure": "a calculated one from the Alexandria database"}, "values": {"refractive_index_at_long_wavelengths": 1.7, "electronic_permittivity": 2.9, "refractive_index_at_589_nm": 1.73, "refractive_index_at_589_nm_by_polarisation": {"across c": 1.73, "along c": 1.74}, "birefringence_at_long_wavelengths": 0.008, "birefringence_at_589_nm": 0.009, "abbe_number": 35, "onset_of_direct_absorption_at_1_per_μm_eV": 4.14, "onset_above_band_gap_eV": 0.1, "onset_of_direct_absorption_at_10_per_μm_eV": 5.72, "direct_absorption_at_589_nm_per_μm": 0, "efficiency_of_an_ideal_solar_cell_0.5_μm_thick_by_direct_absorption_percent": 0.0}, "ground_state": {"method": "r²SCAN+rVV10", "program": "dft", "energy_above_hull_meV_per_atom": 66, "magnetic_order": "none"}, "notes_on_the_results": {"notes": ["Every transition is moved up by 1.38 eV, which makes the least direct gap 4.03 eV, as in HSE06. That is also its band gap.", "The transition across r²SCAN+rVV10's least direct gap, at Γ, is weak: its Kane energy 2|p|²/m is 0.74 eV, as a mean over polarisations (1.1 across c and 0.00 along c). That is summed over the 2 transitions within about 0.03 eV of the lowest. The first transition at that point whose mean Kane energy is 1 eV or more lies 2.74 eV higher.", "Some polarisation reaches 1 per μm at 4.09 eV, and at 4.19 eV all of them do, a spread of 0.10 eV. By axis, it is first reached at 4.09 eV across c and 4.19 eV along c.", "Up to 11 eV, the mean ε₂, smoothed by 0.1 eV, has peaks of 1.3 at 5.9 eV, 1.1 at 6.4 eV and 5.9 at 9.1 eV."]}, "run_times": {"this_property": ["HSE06 single point with band energies (8 atoms, 75 k-points, bands at 4 k-points): 22 s on 16 vCPUs (Intel Xeon).", "r²SCAN+rVV10 single point with independent-particle optics (8 atoms, 75 k-points, 69 bands, k·p interpolation between the k-points): 33 s on 4 vCPUs (Intel Xeon).", "r²SCAN+rVV10 single point with independent-particle optics (8 atoms, 75 k-points, 1 k-point for the optics, 17 empty bands): 19 s on 4 vCPUs (Intel Xeon).", "Together these used 9.3 vCPU-minutes."]}}